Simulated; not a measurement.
{"series": "Ions by the loss of X from Ge(NH2)2X2, in the gas", "what_changes": "the ligand X", "about": "These values are gathered from the members' own records, and the series may have further members that aren't given here. A pair of members is compared in the methods that have both. The methods disagree on it if two put it in opposite orders, each by more than any stated margin, and it's otherwise too close to tell if one is within that margin. Signs are counted likewise. A percentage is null where the mean size is within the margin. Agreement between methods doesn't show that they're right.", "quantities": [{"quantity": "the threshold at 0 K of dissociative attachment, with the electron on what is lost, in eV", "methods_and_checks": ["A threshold is the least energy that an electron has to bring for the parts at rest, with no barrier or resonance calculated, and a negative one means that the step gives out energy. Single points in PySCF, in a triple-zeta basis with diffuse functions (quadruple zeta for CCSD(T)), on ωB97X-D3(BJ) structures, with a shared spin–orbit shift and, unless the value is vertical, zero-point energy. A member may never have been made. Each ion has the lowest form that any start reached. Other isomers weren't searched for, and may lie lower. Thresholds of attachment aren't checked against measurements."], "members": [{"member": "e⁻ + GeH2(NH2)2 → GeH(NH2)2 + H⁻ (X = H)", "ωB97M-V": 2.65, "PBE0-D3(BJ)": 2.7, "r²SCAN-D4": 2.58, "B2GP-PLYP-D3(BJ)": 2.88, "CCSD(T)": 2.78}, {"member": "e⁻ + GeMe2(NH2)2 → GeMe(NH2)2 + CH3⁻ (X = Me)", "ωB97M-V": 3.28, "PBE0-D3(BJ)": 3.29, "r²SCAN-D4": 3.13, "B2GP-PLYP-D3(BJ)": 3.34, "CCSD(T)": 3.34}, {"member": "e⁻ + GeF2(NH2)2 → GeF(NH2)2 + F⁻ (X = F)", "ωB97M-V": 2.21, "PBE0-D3(BJ)": 2.17, "r²SCAN-D4": 2.15, "B2GP-PLYP-D3(BJ)": 2.22, "CCSD(T)": 2.35}, {"member": "e⁻ + GeCl2(NH2)2 → GeCl(NH2)2 + Cl⁻ (X = Cl)", "ωB97M-V": 0.53, "PBE0-D3(BJ)": 0.53, "r²SCAN-D4": 0.44, "B2GP-PLYP-D3(BJ)": 0.58, "CCSD(T)": 0.63}], "agreement": {"margin": 0.05, "all methods": {"on_each_member's_sign": {"agree": 4, "disagree": 0}, "on_each_pair's_order": {"agree": 6, "disagree": 0}}, "PBE0-D3(BJ) against ωB97M-V": {"on_each_member's_sign": {"agree": 4, "disagree": 0}, "on_each_pair's_order": {"agree": 6, "disagree": 0}, "mean_difference": 0.005, "mean_absolute_difference_as_percent_of_the_mean_size": 1.2, "mean_absolute_difference_in_changes_between_members_as_percent_of_their_mean_size": 3.2}, "r²SCAN-D4 against ωB97M-V": {"on_each_member's_sign": {"agree": 4, "disagree": 0}, "on_each_pair's_order": {"agree": 6, "disagree": 0}, "mean_difference": -0.0925, "mean_absolute_difference_as_percent_of_the_mean_size": 4.3, "mean_absolute_difference_in_changes_between_members_as_percent_of_their_mean_size": 3.3}, "B2GP-PLYP-D3(BJ) against ωB97M-V": {"on_each_member's_sign": {"agree": 4, "disagree": 0}, "on_each_pair's_order": {"agree": 6, "disagree": 0}, "mean_difference": 0.0875, "mean_absolute_difference_as_percent_of_the_mean_size": 4.0, "mean_absolute_difference_in_changes_between_members_as_percent_of_their_mean_size": 7.7}, "CCSD(T) against ωB97M-V": {"on_each_member's_sign": {"agree": 4, "disagree": 0}, "on_each_pair's_order": {"agree": 6, "disagree": 0}, "mean_difference": 0.108, "mean_absolute_difference_as_percent_of_the_mean_size": 5.0, "mean_absolute_difference_in_changes_between_members_as_percent_of_their_mean_size": 3.1}}}, {"quantity": "the threshold at 0 K of dissociative ionisation, in eV", "methods_and_checks": ["A threshold is the least energy that an electron has to bring for the parts at rest, with no barrier or resonance calculated, and a negative one means that the step gives out energy. Single points in PySCF, in a triple-zeta basis with diffuse functions (quadruple zeta for CCSD(T)), on ωB97X-D3(BJ) structures, with a shared spin–orbit shift and, unless the value is vertical, zero-point energy. A member may never have been made. Each ion has the lowest form that any start reached. Other isomers weren't searched for, and may lie lower. The check that follows covers only the members that are marked as within it. On 16 measured thresholds of dissociative ionisation (of halomethanes, three hydrides and three carbonyls), ωB97M-V is off by a mean of 0.25 eV (2.1%), which passes the limit of 3% that was set beforehand, as do its trends."], "members": [{"member": "e⁻ + GeH2(NH2)2 → GeH(NH2)2⁺ + H + 2 e⁻ (X = H)", "ωB97M-V": 9.66, "PBE0-D3(BJ)": 9.59, "r²SCAN-D4": 9.65, "B2GP-PLYP-D3(BJ)": 9.6, "CCSD(T)": 9.74}, {"member": "e⁻ + GeMe2(NH2)2 → GeMe(NH2)2⁺ + CH3 + 2 e⁻ (X = Me)", "ωB97M-V": 9.18, "PBE0-D3(BJ)": 9.11, "r²SCAN-D4": 9.0, "B2GP-PLYP-D3(BJ)": 9.12, "CCSD(T)": 9.25}, {"member": "e⁻ + GeF2(NH2)2 → GeF(NH2)2⁺ + F + 2 e⁻ (X = F)", "ωB97M-V": 12.63, "PBE0-D3(BJ)": 12.51, "r²SCAN-D4": 12.66, "B2GP-PLYP-D3(BJ)": 12.63, "CCSD(T)": 12.74}, {"member": "e⁻ + GeCl2(NH2)2 → GeCl(NH2)2⁺ + Cl + 2 e⁻ (X = Cl)", "ωB97M-V": 10.93, "PBE0-D3(BJ)": 10.91, "r²SCAN-D4": 10.97, "B2GP-PLYP-D3(BJ)": 10.88, "CCSD(T)": 10.94}], "agreement": {"margin": 0.05, "all methods": {"on_each_member's_sign": {"agree": 4, "disagree": 0}, "on_each_pair's_order": {"agree": 6, "disagree": 0}}, "PBE0-D3(BJ) against ωB97M-V": {"on_each_member's_sign": {"agree": 4, "disagree": 0}, "on_each_pair's_order": {"agree": 6, "disagree": 0}, "mean_difference": -0.07, "mean_absolute_difference_as_percent_of_the_mean_size": 0.7, "mean_absolute_difference_in_changes_between_members_as_percent_of_their_mean_size": 2.6}, "r²SCAN-D4 against ωB97M-V": {"on_each_member's_sign": {"agree": 4, "disagree": 0}, "on_each_pair's_order": {"agree": 6, "disagree": 0}, "mean_difference": -0.03, "mean_absolute_difference_as_percent_of_the_mean_size": 0.6, "mean_absolute_difference_in_changes_between_members_as_percent_of_their_mean_size": 6.0}, "B2GP-PLYP-D3(BJ) against ωB97M-V": {"on_each_member's_sign": {"agree": 4, "disagree": 0}, "on_each_pair's_order": {"agree": 6, "disagree": 0}, "mean_difference": -0.0425, "mean_absolute_difference_as_percent_of_the_mean_size": 0.4, "mean_absolute_difference_in_changes_between_members_as_percent_of_their_mean_size": 1.6}, "CCSD(T) against ωB97M-V": {"on_each_member's_sign": {"agree": 4, "disagree": 0}, "on_each_pair's_order": {"agree": 6, "disagree": 0}, "mean_difference": 0.0675, "mean_absolute_difference_as_percent_of_the_mean_size": 0.6, "mean_absolute_difference_in_changes_between_members_as_percent_of_their_mean_size": 2.7}}}, {"quantity": "the threshold at 0 K of dissociative attachment, with the electron on what remains, in eV", "methods_and_checks": ["A threshold is the least energy that an electron has to bring for the parts at rest, with no barrier or resonance calculated, and a negative one means that the step gives out energy. Single points in PySCF, in a triple-zeta basis with diffuse functions (quadruple zeta for CCSD(T)), on ωB97X-D3(BJ) structures, with a shared spin–orbit shift and, unless the value is vertical, zero-point energy. A member may never have been made. Each ion has the lowest form that any start reached. Other isomers weren't searched for, and may lie lower. Thresholds of attachment aren't checked against measurements."], "members": [{"member": "e⁻ + GeH2(NH2)2 → GeH(NH2)2⁻ + H (X = H)", "ωB97M-V": 1.97, "PBE0-D3(BJ)": 1.98, "r²SCAN-D4": 1.97, "B2GP-PLYP-D3(BJ)": 2.02, "CCSD(T)": 2.04}, {"member": "e⁻ + GeMe2(NH2)2 → GeMe(NH2)2⁻ + CH3 (X = Me)", "ωB97M-V": 1.93, "PBE0-D3(BJ)": 1.98, "r²SCAN-D4": 1.77, "B2GP-PLYP-D3(BJ)": 1.96, "CCSD(T)": 1.96}, {"member": "e⁻ + GeF2(NH2)2 → GeF(NH2)2⁻ + F (X = F)", "ωB97M-V": 3.35, "PBE0-D3(BJ)": 3.36, "r²SCAN-D4": 3.43, "B2GP-PLYP-D3(BJ)": 3.46, "CCSD(T)": 3.51}, {"member": "e⁻ + GeCl2(NH2)2 → GeCl(NH2)2⁻ + Cl (X = Cl)", "ωB97M-V": 1.62, "PBE0-D3(BJ)": 1.73, "r²SCAN-D4": 1.71, "B2GP-PLYP-D3(BJ)": 1.69, "CCSD(T)": 1.68}], "agreement": {"margin": 0.05, "all methods": {"on_each_member's_sign": {"agree": 4, "disagree": 0}, "on_each_pair's_order": {"agree": 5, "disagree": 0, "too_close_to_tell": 1}}, "PBE0-D3(BJ) against ωB97M-V": {"on_each_member's_sign": {"agree": 4, "disagree": 0}, "on_each_pair's_order": {"agree": 5, "disagree": 0, "too_close_to_tell": 1}, "mean_difference": 0.045, "mean_absolute_difference_as_percent_of_the_mean_size": 2.0, "mean_absolute_difference_in_changes_between_members_as_percent_of_their_mean_size": 6.5}, "r²SCAN-D4 against ωB97M-V": {"on_each_member's_sign": {"agree": 4, "disagree": 0}, "on_each_pair's_order": {"agree": 5, "disagree": 0, "too_close_to_tell": 1}, "mean_difference": 0.0025, "mean_absolute_difference_as_percent_of_the_mean_size": 3.7, "mean_absolute_difference_in_changes_between_members_as_percent_of_their_mean_size": 15.9}, "B2GP-PLYP-D3(BJ) against ωB97M-V": {"on_each_member's_sign": {"agree": 4, "disagree": 0}, "on_each_pair's_order": {"agree": 5, "disagree": 0, "too_close_to_tell": 1}, "mean_difference": 0.065, "mean_absolute_difference_as_percent_of_the_mean_size": 2.9, "mean_absolute_difference_in_changes_between_members_as_percent_of_their_mean_size": 5.0}, "CCSD(T) against ωB97M-V": {"on_each_member's_sign": {"agree": 4, "disagree": 0}, "on_each_pair's_order": {"agree": 5, "disagree": 0, "too_close_to_tell": 1}, "mean_difference": 0.08, "mean_absolute_difference_as_percent_of_the_mean_size": 3.6, "mean_absolute_difference_in_changes_between_members_as_percent_of_their_mean_size": 7.6}}}]}